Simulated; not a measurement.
{"formula": "Na2MoO4", "space_group": "Fd-3m", "property": "relaxed structure and ground state", "method": {"name": "rev-vdW-DF2", "program": "VASP 6.6.1", "in_general": "The crystal is relaxed with density functional theory in VASP, a plane-wave PAW code, using rev-vdW-DF2, a nonlocal van der Waals functional, with spin. DFT starts from a learned potential's guess (PET-MAD or PET-OMat) where that lies near the starting structure, and from the starting structure too where the guess goes far. A few collinear magnetic orders are tried wherever a moment survives, and the relaxation keeps the starting symmetry unless such an order lowers it. All this is at 0 K, for perfectly ordered crystals, without zero-point energy, spin–orbit coupling or a Hubbard U. VASP gives the energies, forces and stresses, and our own optimiser moves the atoms and the cell, with the stress corrected for the finite cutoff."}, "structure": {"origin_choice": 2, "cell": {"a": 9.118}, "sites": [["Na", "16c", 0, 0, 0], ["Mo", "8b", 0.375, 0.375, 0.375], ["O", "32e", 0.262, 0.262, 0.262]], "relaxed_in": "rev-vdW-DF2", "starting_structure": "a measured one from the Crystallography Open Database", "before_relaxation": {"space_group": "Fd-3m", "origin_choice": 2, "cell": {"a": 9.109}, "sites": [["Na", "16c", 0, 0, 0], ["Mo", "8b", 0.375, 0.375, 0.375], ["O", "32e", 0.2627, 0.2627, 0.2627]]}}, "values": {"volume_Å3_per_atom": 13.54, "density_g_per_cm3": 3.61, "formation_energy_eV_per_atom": -2.191, "band_gap_eV": 4.35, "least_direct_gap_eV": 4.37, "magnetic_order": "none"}, "measured": ["Measured at 298 K: a = 9.109 Å (Fortes, Acta Crystallographica E, 2015; COD 2240655). The relaxed volume is 0.3% larger. In the measured cell, the relaxed fractional coordinates put every atom within 0.02 Å of its measured place."], "notes_on_the_results": {"notes": ["Relaxed Na₂MoO₄: space group Fd-3m, 14 atoms in the primitive cell, 13.54 Å³ per atom, 3.61 g/cm³", "Neighbours: Na has 6 O at 2.39 Å [NaO₆ octahedron, angles 85 to 95°]. Mo has 4 O at 1.78 Å [MoO₄ tetrahedron]. O has 1 Mo at 1.78 Å and 3 Na at 2.39 Å. The shortest Na–Na distance is 3.22 Å, Na–Mo 3.78 Å and Mo–Mo 3.95 Å.", "Formation energy: −2.191 eV per atom, from bcc Na (space group Im-3m), bcc Mo (space group Im-3m) and O₂ molecules.", "Magnetism: no moments survive from a start with parallel spins.", "Band gap (rev-vdW-DF2): 4.35 eV, indirect, from Γ to a point near k = (0.49, 0, 0). The least direct gap is 4.37 eV, at Γ. Here k is in the reciprocal axes of the conventional cell."]}, "run_times": {"this_calculation": ["VASP, rev-vdW-DF2 single point, 2 runs (14 atoms): 34 s (3×3×3 k-mesh, spin-polarised, light settings) and 47 s (5×5×5 k-mesh) on 16 vCPUs.", "The learned potential PET-OMat, finite-difference Hessian to precondition DFT's relaxation (14 atoms): 10 s on 4 vCPUs (AMD EPYC).", "VASP, rev-vdW-DF2 relaxation (14 atoms, 3×3×3 k-mesh, 3 steps): 70 s on 16 vCPUs (Intel Xeon).", "VASP, rev-vdW-DF2 single point with band energies (14 atoms, 4×4×4 k-mesh, bands at 41 k-points): 84 s on 16 vCPUs (AMD EPYC).", "Together these used 63 vCPU-minutes."]}}